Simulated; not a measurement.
{"formula": "Ca6MgGa2", "space_group": "Immm", "property": "plasma frequency and Fermi velocity", "method": {"name": "r²SCAN", "program": "The DFT code and BoltzTraP2 26.3.1", "known_error": "In our tests on 28 metals, its plasma frequencies missed the measured ones by 13% in the median and were mostly too high, most of all in the magnets Fe and FeSn, at 1.7 and 2.6 times the measured."}, "notes": ["BoltzTraP2 interpolated the bands from 9955 irreducible k-points. The sums over the Fermi surface are at 300 K, without spin–orbit coupling. The plasma frequency is Drude's, unscreened. All electrons are taken to have one mean free path λ, which isn't calculated. Correlations that make electrons heavier are left out.", "These are the figures of the magnetic order that is given, and can change much with that order."], "caution": "The crystal's structure or ground state is in some doubt; see the notes after the results.", "structure": {"cell": {"a": 10.116, "b": 10.189, "c": 11.45}, "sites": [["Ca", "8l", 0, 0.1979, 0.2495], ["Ca", "8m", 0.3231, 0, 0.3386], ["Ca", "8n", 0.2899, 0.1851, 0], ["Mg", "2a", 0, 0, 0], ["Mg", "2c", 0.5, 0.5, 0], ["Ga", "4g", 0, 0.2984, 0], ["Ga", "4j", 0.5, 0, 0.1163]], "relaxed_in": "r²SCAN", "starting_structure": "a calculated one from the Alexandria database"}, "values": {"plasma_frequency_eV": 1.79, "rms_fermi_velocity_1e5_m_per_s": 2.7, "resistivity_times_mean_free_path_1e-16_ohm_m2": 45.0, "lowest_plasma_frequency_eV": 1.69, "highest_plasma_frequency_eV": 1.91, "resistivity_times_mean_free_path_along_best_axis_1e-16_ohm_m2": 43.1, "resistivity_times_mean_free_path_along_worst_axis_1e-16_ohm_m2": 46.7, "spin_polarisation_of_current_percent": 83}, "ground_state": {"method": "r²SCAN", "program": "dft", "energy_above_hull_meV_per_atom": 33, "magnetic_order": "ferromagnetic"}, "notes_on_the_results": {"notes": ["The plasma frequency is 1.91 eV along b, 1.77 along c and 1.69 along a, with a root mean square of 1.79.", "The resistivity times λ is 43.1 × 10⁻¹⁶ Ω m² along b, 45.2 along c and 46.7 along a, with a harmonic mean of 45.0.", "The mean plasma frequency is 1.71 eV for the majority spin and 0.53 eV for the minority spin, which add in squares. In these sums the two spins have 0.48 and 0.07 states per eV and atom, with root-mean-square velocities of 2.75 and 2.28 × 10⁵ m/s. With one relaxation time, the current's spin polarisation is 83%, in favour of the majority spin.", "The remaining notes are on the crystal's structure and ground state.", "DFT often gives a metal weak moments that the real one lacks, so this one's may not be real."]}, "run_times": {"this_property": ["r²SCAN single point with band energies, 29 runs (18 atoms, 192 k-points, spin-polarised): from 49 s (bands at 64 k-points) to 7.1 min (bands at 830 k-points) on 16 vCPUs, summing to 95 min.", "BoltzTraP2, band interpolation and Boltzmann transport, 5 runs (18 atoms): from 4 s (20 bands, 27 irreducible k-points) to 14 s (22 bands, 1,166 irreducible k-points) on 4 vCPUs (AMD EPYC), summing to 31 s.", "BoltzTraP2, band interpolation and Boltzmann transport, 2 runs (18 atoms): 42 s (21 bands, 3,375 irreducible k-points) and 6.6 min (22 bands, 9,955 irreducible k-points) on 32 vCPUs.", "Together these used 29 vCPU-hours."]}}